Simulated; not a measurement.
{"formula": "KCu2H3", "space_group": "Cmcm", "property": "spin–orbit splittings at the band edges", "method": {"name": "r²SCAN with spin–orbit coupling", "program": "our DFT code", "known_error": "In our tests on 11 semiconductors with no atom heavier than tellurium, r²SCAN's split-off energies were typically 5% under the measured ones (in Carrier and Wei, arXiv:cond-mat/0403409), while its gaps are usually too narrow, and its spin splittings have had only one test against measurement (Sakano et al., arXiv:1205.3005)."}, "notes": ["The bands, and so the gap, were made self-consistent with spin–orbit coupling, with no atom moved.", "The crystal has an inversion, which with time reversal keeps every level twofold, so no band's spins are split.", "Coordinates of k are in the reciprocal axes of the conventional cell.", "The remaining notes are on the crystal's structure and ground state.", "The gap in r²SCAN is typically 20 to 30% too narrow, by our tests."], "structure": {"cell": {"a": 7.655, "b": 9.687, "c": 4.672}, "sites": [["K", "4c", 0, 0.1868, 0.25], ["Cu", "8e", 0.3398, 0, 0], ["H", "4c", 0, 0.5761, 0.25], ["H", "8g", 0.2269, 0.9161, 0.25]], "relaxed_in": "r²SCAN", "starting_structure": "a calculated one, made by putting other elements into a structure from the Materials Project or the Crystallography Open Database and relaxing it with the learned potential PET-OMat"}, "values": {"r²SCAN_gap_without_the_coupling_eV": 1.87, "r²SCAN_gap_with_the_coupling_eV": 1.86, "valence_top_at": "near k = (0.22, 0.02, 0.44)", "conduction_bottom_at": "near k = (0.01, 1, 0.49)", "valence_spin_splitting_meV": 0, "valence_spin_splitting_coefficient_α_eV_Å": 0, "conduction_spin_splitting_meV": 0, "conduction_spin_splitting_coefficient_α_eV_Å": 0}, "ground_state": {"method": "r²SCAN", "program": "our DFT code", "energy_above_hull_meV_per_atom": 44, "magnetic_order": "none"}, "repeats": [{"of": "a study of the band edges with spin–orbit coupling", "report": ["VASP calculated the crystal again in r²SCAN with spin–orbit coupling, self-consistently and with no atom moved. VASP's levels were taken at the k-points of our DFT code's edges. The bands without the coupling are our DFT code's.", "Band gap with the coupling: 1.87 eV, indirect, from a point near k = (0.22, 0.02, 0.44) to a point near k = (0.01, 1, 0.49). Here k is in the reciprocal axes of the conventional cell.", "Without the coupling, neither edge is a threefold level that lies clear of the other bands, so no split-off energy is given.", "The crystal has an inversion, which with time reversal keeps every level twofold, so no band's spins are split."]}], "notes_on_the_results": {"notes": ["Without the coupling, neither edge is a threefold level that lies clear of the other bands, so no split-off energy is given."]}, "run_times": {"this_property": ["Our DFT code, r²SCAN+SOC single point with band energies (12 atoms, 54 k-points, with a search for the band edges over many further k-points): 12 s on 16 vCPUs (Intel Xeon)."]}}